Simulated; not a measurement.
{"formula": "Sc4NiRh3", "space_group": "P4/mmm", "property": "orbital make-up of the electronic states", "method": {"name": "r²SCAN, with Löwdin's projections of the states", "program": "our DFT code", "known_error": "In our tests on 61 crystals, our DFT code and VASP agreed within 0.05 eV on a centre and 1 point on a share nine times in ten, but another choice of orbitals often changes a share by 10 to 60% of itself, and typically moves a centre by 0.1 eV, or by 0.3 for an early metal's d and 0.7 for a metal's p."}, "notes": ["Our DFT code projects the states on free atoms' orbitals, made orthogonal by Löwdin's method, and our own script averages over energy, so counts and shares are approximate.", "A shell's centre is the mean energy of the middle 80% of its filled states, over all its element's atoms, and its marks are the means around their 10% and 90% points. Its count includes its share of the bonds, so a formally empty shell has one too.", "Energies are from the Fermi level, and states are counted down to −12 eV, or −17 for Sc 3d. A shell may have gaps between its marks, so its centre is a mean and needn't be a level. Weight in a distant band can pull a mark far out, and the centre too.", "Densities of states are of both spins, and are converged to about 5%, except beside narrow peaks and in dips. Those at the Fermi level are averaged over about 0.1 eV, so beside a steep edge they take in its tail.", "The rest of the states lies in shells that aren't named, such as most elements' outer s, or in no orbital, as between the atoms. Most metals' empty p shells aren't projected on, so their neighbours' counts and shares take in part of that weight.", "The d shell of Sc is wide enough to take in part of the neighbours' states, so its weight in the filled states and at the Fermi level can be too high."], "values": {"filled_shells": {"Sc 3d": {"electrons_per_atom": 1.8, "centre_eV": -2.59, "lower_mark_eV": -4.2, "upper_mark_eV": -0.7}, "Ni 3d": {"electrons_per_atom": 8.9, "centre_eV": -2.15, "lower_mark_eV": -3.0, "upper_mark_eV": -1.4}, "Rh 4d": {"electrons_per_atom": 8.4, "centre_eV": -2.94, "lower_mark_eV": -4.1, "upper_mark_eV": -1.8}}, "states_at_the_fermi_level_per_eV_per_atom": 0.48, "mean_states_per_eV_per_atom_in_ranges_from_the_fermi_level": {"−1.5 to 0 eV": 0.44, "−0.3 to 0 eV": 0.38, "0 to 0.3 eV": 0.51, "0 to 1.5 eV": 0.82}, "shares_at_the_fermi_level_percent": {"Sc 3d": 34, "Rh 4d": 24, "Ni 3d": 16, "the rest": 25}, "states_at_the_fermi_level_per_eV_per_atom_of_its_element": {"Sc 3d": 0.33, "Ni 3d": 0.63, "Rh 4d": 0.31}}, "structure": {"cell": {"a": 3.187, "c": 12.85}, "sites": [["Sc", "2g", 0, 0, 0.1212], ["Sc", "2g", 0, 0, 0.3736], ["Ni", "1c", 0.5, 0.5, 0], ["Rh", "1d", 0.5, 0.5, 0.5], ["Rh", "2h", 0.5, 0.5, 0.2469]], "relaxed_in": "r²SCAN", "starting_structure": "a calculated one from the Alexandria database"}, "ground_state": {"method": "r²SCAN", "program": "our DFT code", "energy_above_hull_meV_per_atom": 7, "magnetic_order": "none"}, "notes_on_the_results": {"notes": ["Within 1.5 eV of the Fermi level the density of states, per eV and atom and averaged over about 0.1 eV, is highest (1.24) at the upper end of that range. Within 1.5 eV of the Fermi level it is lowest (0.32) at −0.55 eV."]}, "run_times": {"this_property": ["Our DFT code, r²SCAN single point with density of states (8 atoms, 363 k-points, 2,205-point k-mesh for the density of states): 18 s on 16 vCPUs (AMD EPYC)."]}}